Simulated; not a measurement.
{"material": "amorphous Si₇₅Al₁₀La₈Mg₇ oxide", "family": "silicate, aluminate and oxynitride glasses", "design": {"Al": 10, "Mg": 7, "Sr": 0, "La": 8, "Y": 0, "Sc": 0, "Ta": 0, "Ti": 0, "nitrogen": 0}, "nominal_atomic_percent": {"Si": 26.41, "Al": 3.52, "La": 2.82, "Mg": 2.46, "O": 64.79}, "method": "A learned potential (a NEP fitted to r²SCAN) cooled 16 melts of about 400 atoms from 3978 K at 7 K/ps in LAMMPS. Anions were kept from pairing in the melts, and any percentage of N in the name is of the anions. The densities and neighbours are the potential's, at 300 K, over the 16 that stayed amorphous. The mean coordination counts the anions around a cation, which lie within 2.4 Å of Al, 3.2 Å of La, 2.7 Å of Mg and 2.1 Å of Si. The neighbours are counted in the same way. The rest are means over small cells, which the potential quenched faster. r²SCAN in the DFT code relaxed the atoms without spin, in a cell whose volume the potential had set, and HSE06 was run on the result. A gap lies between a cell's highest filled and lowest empty levels at Γ, so tail and defect states count. The formation energy is from the elements' crystals and O₂ and N₂ molecules, with no correction. The quench is many orders of magnitude faster than any real melt's, and the glass has no hydrogen or pores, so a deposited film may be denser or lighter. This composition may crystallise or unmix when it is really melted.", "check_against_measurements": {"summary": "This method's density was compared with 56 measurements on bulk silicate, aluminate and oxynitride glasses, of which 23 were new after the potential's last refit. It was 4% low on average and 11% low at worst, in the only glass with Ta, and a change between two glasses was off by 3.7% (root mean square). Only one glass had Ti, and every one with nitrogen also had Mg, Sr, Sc, Y or La. The number density is the same quantity over the known mean mass, so it has the same errors. No deposited film was compared, and nor was any gap, formation energy or coordination number.", "properties": {"density": {"bar": "met", "least_change_taken_as_resolved": "8%"}, "number density": {"bar": "met", "least_change_taken_as_resolved": "8%"}}}, "density_g_per_cm3": {"mean": 2.611, "standard_error": 0.01}, "atoms_per_nm3": {"mean": 67.595, "standard_error": 0.178}, "mean_coordination": {"mean": 4.269, "standard_error": 0.01}, "formation_energy_ev_per_atom": {"mean": -2.995, "standard_error": 0.005}, "r2scan_gap_ev": {"mean": 4.62, "standard_error": 0.039}, "hse06_gap_ev": {"mean": 5.861, "standard_error": 0.061}, "each_glass_density_g_per_cm3": [2.593, 2.656, 2.625, 2.605, 2.58, 2.576, 2.635, 2.578, 2.678, 2.585, 2.608, 2.672, 2.599, 2.618, 2.524, 2.641], "neighbours": {"Al": {"O": {"number": 4.053, "distance_angstrom": 1.77}}, "La": {"O": {"number": 6.718, "distance_angstrom": 2.586}}, "Mg": {"O": {"number": 4.643, "distance_angstrom": 2.092}}, "Si": {"O": {"number": 4.001, "distance_angstrom": 1.627}}}, "small_cells": {"asked": 6, "relaxed": 6, "with_hse06": 6, "whose_relaxation_ended_early": 0, "with_crystalline_order": 0}, "run_times": ["a learned potential's quench at 7 K/ps in LAMMPS, 4 melts to a run, 4 runs (398 to 401 atoms): 4,288 to 4,398 s each on 4 vCPUs (AMD EPYC).", "a learned potential's quench of 6 small cells in LAMMPS (82 atoms): 217 s on 4 vCPUs (AMD EPYC).", "r²SCAN relaxation, 6 runs (77 to 82 atoms): 22 to 125 s each on 16 vCPUs (AMD EPYC, Intel Xeon).", "r²SCAN single point, 6 runs (77 to 82 atoms): 6 to 21 s each on 16 vCPUs (AMD EPYC, Intel Xeon).", "HSE06 single point, 6 runs (77 to 82 atoms): 27 to 77 s each on 16 vCPUs (AMD EPYC, Intel Xeon)."]}